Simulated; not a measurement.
{"formula": "CoSbS", "space_group": "Pbca", "property": "dielectric response", "method": {"name": "r²SCAN perturbation theory, at 0 K", "program": "dft"}, "notes": ["In our tests on crystals that have gaps under 1.5 eV and no Pb or Bi, the electronic permittivity was up to 40% off.", "The indices and the reflectance, at normal incidence, hold well below the gap and above the vibrations, and the polarisability is by Clausius and Mossotti's relation. A single permittivity is a mean over directions, and the single index and the reflectance follow from the mean electronic permittivity. The principal indices are listed lowest first, and the birefringence is their spread.", "Tensors have x along a and y in the plane of a and b, and a Born tensor is that of the atom at its site's listed position, with a row for each direction of the field.", "The listed frequencies are harmonic, at Γ and transverse, with each degenerate set given once. Stability away from Γ wasn't calculated.", "The values leave out spin–orbit coupling."], "caution": "Some of these results are doubtful; see the notes after them.", "structure": {"cell": {"a": 5.845, "b": 5.924, "c": 11.669}, "sites": [["Co", "8c", 0.0152, 0.1801, 0.1401], ["Sb", "8c", 0.1297, 0.1916, 0.9305], ["S", "8c", 0.1254, 0.5563, 0.1859]], "relaxed_in": "r²SCAN", "starting_structure": "a calculated one from the Materials Project"}, "values": {"static_permittivity": 26.9, "electronic_permittivity": 21.9, "ionic_permittivity": 5.03, "refractive_index": 4.67, "principal_refractive_indices": [4.472, 4.604, 4.936], "birefringence": 0.463, "reflectance_below_the_gap": 0.419, "electronic_polarisability_Å3_per_formula_unit": 10.5, "static_permittivity_tensor": [[26.7, 0, 0], [0, 24.9, 0], [0, 0, 29.1]], "electronic_permittivity_tensor": [[21.2, 0, 0], [0, 20.0, 0], [0, 0, 24.4]], "born_charges_e": [{"site": "Co", "mean": -3.38, "tensor": [[-3.45, 0.55, -0.25], [0.14, -3.09, -0.51], [0.05, -0.38, -3.6]]}, {"site": "Sb", "mean": 3.08, "tensor": [[3.24, -0.57, -0.15], [-0.14, 3.11, -0.23], [0.38, -0.23, 2.89]]}, {"site": "S", "mean": 0.3, "tensor": [[0.22, 0.26, 0.5], [-0.13, -0.02, -0.2], [-0.11, 0.2, 0.71]]}], "infrared_active_frequencies_cm-1": [79, 123, 137, 152, 163, 168, 199, 207, 214, 223, 224, 239, 252, 258, 259, 282, 284, 291, 311, 325, 326, 335, 352, 355], "permittivity_that_each_adds": [0.07, 0.03, 0.0, 0.14, 0.15, 0.13, 0.98, 0.1, 1.19, 0.48, 0.17, 0.25, 0.09, 0.04, 0.0, 0.22, 0.2, 0.02, 0.11, 0.29, 0.31, 0.03, 0.01, 0.03], "other_optical_frequencies_cm-1": [82, 84, 96, 108, 118, 121, 134, 135, 139, 143, 143, 158, 158, 160, 169, 188, 195, 203, 220, 221, 221, 225, 228, 235, 237, 242, 250, 256, 257, 260, 281, 284, 287, 287, 288, 307, 307, 310, 328, 333, 333, 356, 357, 360, 362], "highest_polar_longitudinal_frequency_cm-1": 356}, "ground_state": {"method": "r²SCAN", "program": "dft", "energy_above_hull_meV_per_atom": 50, "magnetic_order": "none"}, "notes_on_the_results": {"notes": ["The k-mesh may be coarse for the vibrations. It wasn't refined further, since a small error in their forces would change the static permittivity by under 4%.", "The least direct gap is only 0.72 eV in r²SCAN, whose gaps are usually too narrow, so the electronic permittivity and the figures that grow with it may be too large. In our tests r²SCAN's ε∞ was 7% above measurement in GaAs, but 29% in Cu₂O, whose band edge has d states.", "Of the 5.03 that the ions add to the mean permittivity, 1.19 comes from the vibration at 214 cm⁻¹ (kinetic energy 43% Co, 33% Sb and 24% S), 0.98 from that at 199 cm⁻¹ (40% Sb, 36% S and 24% Co) and 0.48 from that at 223 cm⁻¹ (66% Co and 27% Sb). The lowest vibration that adds 0.1 or more is at 152 cm⁻¹ (82% Sb and 16% Co), and adds 0.14. The polar vibrations' mean frequency, weighted by what each adds and taken over inverse squares, is 220 cm⁻¹. That leaves out those under 137 cm⁻¹, which together add only 0.10.", "The lowest optical vibration's kinetic energy is 75% Sb and 20% Co, and the highest one's 90% S.", "The structure's symmetry forbids piezoelectricity.", "The remaining notes are on the crystal's structure and ground state.", "The crystal lies 50 meV per atom above another structure of this formula, a measured one (COD 9004094) in space group Pbca too but with its atoms arranged differently.", "In r²SCAN, a gap as narrow as this crystal's is often half the real one, or less."], "on_the_method": {"known_error": "In our tests against measurements, in r²SCAN, electronic permittivities over 5, in transition metals' compounds, were typically 16% too high (12 crystals), and static ones from 20 to 40 were 16% off (20, mostly measured at room temperature)."}}, "run_times": {"this_property": ["r²SCAN DFPT Γ-point phonons, permittivity and Born charges with their ground state (24 atoms, 100 k-points, further k-points of its own for the field's response): 8.1 min on 16 vCPUs (Intel Xeon)."]}}